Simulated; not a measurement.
{"formula": "Ba3B2N4", "space_group": "P2_12_12_1", "property": "effective masses", "method": {"name": "r²SCAN without spin–orbit coupling or phonons, as the bare bands' conductivity masses, averaged over each edge's carriers at 300 K", "program": "The DFT code and BoltzTraP2 26.3.1", "known_error": "We have no test on bands as narrow as its holes', whose masses depend strongly on the functional, and whose real carriers often hop as small polarons, while in our tests the electrons' masses of 12 semiconductors were 8% off HSE06's."}, "notes": ["A carrier's mass is the harmonic mean over directions.", "The distance to the next band is the least at one k-point, among the states within 0.1 eV of the edge.", "Coordinates of k are in the reciprocal axes of the conventional cell.", "The remaining notes are on the crystal's structure and ground state.", "The gap in r²SCAN is typically 20 to 30% too narrow, by our tests."], "values": {"electron_mass_mₑ": 1.2, "electron_masses_by_direction_mₑ": {"along c": 0.99, "along a": 1.1, "along b": 2.2}, "electron_density_of_states_mass_mₑ": 1.4, "effective_density_of_conduction_states_at_300_K_per_cm3": 4.4e+19, "conduction_bottom_at": "Γ", "distance_to_the_next_conduction_band_eV": 0.06, "hole_mass_mₑ": 6.5, "hole_masses_by_direction_mₑ": {"along b": 4.6, "along a": 5.2, "along c": 20}, "hole_density_of_states_mass_mₑ": 11, "effective_density_of_valence_states_at_300_K_per_cm3": 9.2e+20, "valence_top_at": "near k = (0.43, 0.44, 0)", "distance_to_the_next_valence_band_eV": 0.0}, "structure": {"cell": {"a": 4.261, "b": 11.063, "c": 14.795}, "sites": [["Ba", "4a", 0.0982, 0.1878, 0.386], ["Ba", "4a", 0.1488, 0.4628, 0.8296], ["Ba", "4a", 0.2263, 0.345, 0.093], ["B", "4a", 0.0952, 0.0002, 0.0209], ["B", "4a", 0.234, 0.1421, 0.7614], ["N", "4a", 0.0678, 0.3995, 0.4954], ["N", "4a", 0.0912, 0.2466, 0.7422], ["N", "4a", 0.148, 0.9662, 0.2839], ["N", "4a", 0.2142, 0.1112, 0.0367]], "relaxed_in": "r²SCAN", "starting_structure": "a measured one from the Crystallography Open Database"}, "ground_state": {"method": "r²SCAN", "program": "dft", "energy_above_hull_meV_per_atom": 0, "magnetic_order": "none"}, "run_times": {"this_property": ["r²SCAN single point with band energies, 6 runs (36 atoms, 12 k-points): from 26 s (bands at 24 k-points) to 3.5 min (bands at 320 k-points) on 16 vCPUs (AMD EPYC), summing to 12 min.", "r²SCAN single point with band energies (36 atoms, 12 k-points, bands at 1 k-point): 29 s on 4 vCPUs (AMD EPYC).", "BoltzTraP2, band interpolation and Boltzmann transport (36 atoms, 16 bands, 471 irreducible k-points): 9 s on 4 vCPUs (AMD EPYC).", "Together these used 3.2 vCPU-hours."]}}